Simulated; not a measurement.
{"formula": "PrLuSe3", "space_group": "Cmcm", "property": "relaxed structure and ground state", "method": {"name": "r²SCAN", "program": "our DFT code", "in_general": "The crystal is relaxed with density functional theory in our DFT code, a plane-wave PAW code, using r²SCAN, a meta-GGA functional, with spin. DFT starts from a learned potential's guess (PET-MAD or PET-OMat) where that lies near the starting structure, and from the starting structure too where the guess goes far. A few collinear magnetic orders are tried wherever a moment survives, and the relaxation keeps the starting symmetry unless such an order lowers it. All this is at 0 K, for perfectly ordered crystals, without zero-point energy, spin–orbit coupling, a Hubbard U or long-range dispersion forces.", "caveats": ["Holding 4f in the core leaves false steps in formation energy. Beyond La's own error against measurement, our sesquioxides in plain r²SCAN are bound too weakly by 0.4 eV for each Pr, 0.25 for Nd and 0.1 for Sm, and too strongly by up to 0.1 for Tb to Er and 0.2 for Tm.", "The steps are smaller in alloys. The energy above competing phases mostly cancels these steps. A frozen 4f shell overstates the lanthanides' contraction. In our r²SCAN tests against measured cells, insulators' volumes were typically 2% too large with Pr or Nd and 1 to 2% too small with Dy to Tm, against 0.5% too large with Y, La or Lu.", "Our PAW files hold the 4f electrons of Pr in the core, as those of a trivalent ion, so its 4f moments and levels are left out unless a method treats that shell by name."]}, "notes": ["Pr is calculated as trivalent, with its 4f electrons held in the core, so their moment and levels are left out. Its PAW file is pslibrary's, regenerated by Quantum ESPRESSO 7.5's atomic code with an added f projector that was set by agreement with VASP.", "Holding 4f in the core leaves false steps in formation energy. Beyond La's own error against measurement, our sesquioxides in plain r²SCAN are bound too weakly by 0.4 eV for each Pr, 0.25 for Nd and 0.1 for Sm, and too strongly by up to 0.1 for Tb to Er and 0.2 for Tm. Gd's and Lu's, with 4f in the valence, are 0.15 and 0.2 too weak on that scale. The steps are smaller in alloys. The energy above competing phases mostly cancels these steps. A frozen 4f shell overstates the lanthanides' contraction. In our r²SCAN tests against measured cells, insulators' volumes were typically 2% too large with Pr or Nd and 1 to 2% too small with Dy to Tm, against 0.5% too large with Y, La or Lu."], "values": {"volume_Å3_per_atom": 26.36, "density_g_per_cm3": 6.96, "formation_energy_eV_per_atom": -2.164, "band_gap_eV": 0.76, "least_direct_gap_eV": 1.21, "magnetic_order_without_4f_moments": "none"}, "structure": {"cell": {"a": 4.036, "b": 13.111, "c": 9.964}, "sites": [["Pr", "4c", 0, 0.2523, 0.25], ["Lu", "4a", 0, 0, 0], ["Se", "4c", 0, 0.9156, 0.25], ["Se", "8f", 0, 0.3578, 0.5616]], "relaxed_in": "r²SCAN", "starting_structure": "a measured one from the Crystallography Open Database", "before_relaxation": {"space_group": "Cmcm", "cell": {"a": 4.005, "b": 12.996, "c": 9.865}, "sites": [["Pr", "4c", 0, 0.2518, 0.25], ["Lu", "4a", 0, 0, 0], ["Se", "4c", 0, 0.9135, 0.25], ["Se", "8f", 0, 0.3562, 0.5623]]}}, "measured": ["Measured at 193 K: a = 4.005 Å, b = 12.996 Å and c = 9.865 Å (Jin et al., Inorganic Chemistry, 2007; COD 4338939). The relaxed volume is 2.7% larger. In the measured cell, the relaxed fractional coordinates put every atom within 0.03 Å of its measured place."], "notes_on_the_results": {"notes": ["Relaxed PrLuSe₃: space group Cmcm, 10 atoms in the primitive cell, 26.36 Å³ per atom, 6.96 g/cm³", "Neighbours: Pr has 8 Se (2 at 2.94, 4 at 3.11 and 2 at 3.40 Å). Lu has 6 Se (2 at 2.73 and 4 at 2.82 Å) [LuSe₆ octahedron, angles 86 to 94°]. Se1 has 2 Lu at 2.73 Å and 2 Pr at 2.94 Å. Se2 has 2 Lu at 2.82 Å (92° apart) and 3 Pr (2 at 3.11 and 1 at 3.40 Å).", "Formation energy: −2.164 eV per atom, from double hcp Pr (space group P6_3/mmc), hcp Lu (space group P6_3/mmc, ferromagnetic in r²SCAN, unlike the real metal; the moments lower it by about 25 meV per atom) and trigonal Se (space group P3_121).", "Magnetism: no moments survive from a start with parallel spins. Pr's 4f moment is left out, since its 4f electrons are held in the core.", "Band gap (r²SCAN): 0.76 eV, indirect, from Γ to the zone-boundary point k = (0, 1, 0). The least direct gap is 1.21 eV, at a point near k = (0, 0.67, 0). Here k is in the reciprocal axes of the conventional cell."]}, "run_times": {"this_calculation": ["Our DFT code, r²SCAN single point, 3 runs (10 atoms): from 10 s (48 k-points, spin-polarised) to 37 s (192 k-points) on 4 vCPUs, summing to 61 s.", "Our DFT code, r²SCAN relaxation (10 atoms, 80 k-points, 5 steps): 13 s on 4 vCPUs (AMD EPYC).", "Our DFT code, r²SCAN single point with band energies (10 atoms, 96 k-points, bands at 100 k-points): 17 s on 16 vCPUs (Intel Xeon).", "Our DFT code, r²SCAN single point with band energies (10 atoms, 96 k-points, bands at 15 k-points): 10 s on 4 vCPUs (AMD EPYC).", "Together these used 10 vCPU-minutes."]}}